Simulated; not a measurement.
{"formula": "Ca3CoN3", "space_group": "Cmcm", "property": "magnetic ordering temperature, exchange couplings and magnons", "method": {"name": "r²SCAN fit to collinear orders' energies, with a classical Monte Carlo", "program": "The DFT code and UppASD 6.0.2", "known_error": "On insulators in our tests, it came within a quarter of the measured ordering temperature for 8 of 17, and was mostly too high."}, "notes": ["These values belong to the calculated collinear order, which may well not be the real one, and another order would have others.", "The couplings are from the energies of collinear orders, with the relaxed crystal held. 16 runs were made, in cells of up to 28 atoms. The k-meshes have 45 to 90 points.", "The Curie–Weiss temperature is much rougher than an ordering temperature, and can have the wrong sign where couplings compete.", "A coupling's neighbours are the number of such pairs that an atom of its first site has, on average.", "With the same couplings, quantum spins S would have mean-field and Curie–Weiss temperatures (S + 1)/S times as large as these classical ones.", "The remaining notes are on the crystal's structure and ground state.", "A non-collinear magnetic order, of which none was calculated, may be lower.", "r²SCAN can choose the wrong magnetic order, or give one to a crystal that really has none."], "caution": "Some of these results are doubtful; see the notes after them.", "structure": {"cell": {"a": 8.505, "b": 9.931, "c": 4.972}, "sites": [["Ca", "4c", 0, 0.1074, 0.25], ["Ca", "8g", 0.2218, 0.3787, 0.25], ["Co", "4c", 0, 0.6896, 0.25], ["N", "4c", 0, 0.876, 0.25], ["N", "8g", 0.1982, 0.634, 0.25]], "relaxed_in": "r²SCAN", "starting_structure": "a calculated one from the Open Quantum Materials Database"}, "values": {"neel_temperature_K": null, "mean_field_temperature_K": null, "curie_weiss_temperature_K": -28, "model_keeps_the_order": null, "magnon_bandwidth_meV": null, "mean_spins_with_what_they_induce_μB": {"Co": 2.0}, "chief_couplings": [{"pair": "Co–Co", "distance_Å": 4.51, "neighbours": 2, "spins": "half opposed", "J_meV": -4.4}, {"pair": "Co–Co", "distance_Å": 4.97, "neighbours": 2, "spins": "opposed", "J_meV": -5.82}, {"pair": "Co–Co", "distance_Å": 5.07, "neighbours": 4, "spins": "half opposed", "J_meV": 3.71}, {"pair": "Co–Co", "distance_Å": 6.54, "neighbours": 4, "spins": "parallel", "J_meV": 1.6}, {"pair": "Co–Co", "distance_Å": 6.65, "neighbours": 2, "spins": "half opposed", "J_meV": -3.0}, {"pair": "Co–Co", "distance_Å": 8.5, "neighbours": 2, "spins": "parallel", "J_meV": -1.09}]}, "ground_state": {"method": "r²SCAN", "program": "dft", "energy_above_hull_meV_per_atom": 23, "magnetic_order": "antiferromagnetic"}, "notes_on_the_results": {"notes": ["Some of its fitted couplings may be false, so none of these values can be relied on.", "They are fitted to E = −Σ J e·e over pairs of unit vectors, so a positive J favours parallel spins. There are 7 couplings, out to 8.5 Å, which take in those of longer bonds. Of the couplings, 1 is too small to tell from none, and taken as none. The fit has no separate term for one bond within that reach, at 8.35 Å, so its coupling is either missing or taken in by others. The fit misses the energies by 0.20 meV per spin, where those energies span 33 meV per spin.", "All of one atom's couplings add up to: Co +15.9 meV. In such a sum each counts as positive where it favours this order. In the model, parallel spins lie 12 meV per spin above this order, with the structure held.", "Cooled in UppASD, the model ends in a spiral or canted state, 0.32 meV per spin below this order. That gain is 3.9% of the cooled state's energy. In that state the Co–Co pairs at 5.07 Å that are parallel in this order have a mean cosine of −0.08, and the Co–Co pairs at 5.07 Å that are opposed in this order have a mean cosine of −0.09. The gain is under twice what the fit misses its own energies by, so it doesn't show which state is really lower.", "In a classical Monte Carlo (UppASD) the cooled state orders at 26 K, against 63 K in mean field. Since that state isn't the collinear order that was calculated, neither of its temperatures is given as a value.", "The fit has strong couplings of opposite signs at about 6.5 Å. They may stand in for a longer bond that it lacks, in which case its ordering temperature and magnons may be far off.", "The remaining notes are on the crystal's structure and ground state.", "The crystal lies 23 meV per atom above another structure of this formula, one from the Materials Project in space group P6_3/m.", "Calculated moments can open a gap as narrow as this crystal's in one that is really a metal, as r²SCAN's do in TaSe₂, though a real gap may also be wider."]}, "run_times": {"this_property": ["r²SCAN single point, 14 runs (28 atoms, spin-polarised): from 12 s to 31 s (both of those: 45 k-points) on 16 vCPUs (AMD EPYC), summing to 4.1 min.", "r²SCAN single point, 2 runs (14 atoms, 90 k-points, spin-polarised): 23 to 30 s each on 4 vCPUs (AMD EPYC).", "UppASD, classical Heisenberg Monte Carlo temperature scan with the model's ground state (4 spins and 32 couplings per cell, supercells of some thousands of spins): 2.5 min on 16 vCPUs (AMD EPYC).", "Together these used 1.8 vCPU-hours."]}}